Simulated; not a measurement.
{"formula": "CuZn2AlS4", "space_group": "I-42m", "property": "Seebeck coefficient against doping and temperature", "of": {"carriers": "electrons"}, "method": {"name": "Boltzmann equation at a constant relaxation time, on r²SCAN's bands with spin–orbit coupling", "program": "The DFT code and BoltzTraP2 26.3.1"}, "notes": ["BoltzTraP2 interpolated the bands from 103 k-points that symmetry leaves distinct, and misses further points near the edges by about 2 meV.", "Each mass is that of one parabolic band with as many electrons and the same conductivity or Seebeck coefficient.", "The values without an axis are for grains of all orientations side by side.", "While one sign of carrier conducts, the coefficient depends on how the relaxation time changes with energy, and not on its length. The second set of values has scattering in proportion to the density of states, which in doped crystals missed measurements by more, nearly always falling short, and sometimes had the wrong sign.", "Doping only moves the Fermi level in the static crystal's bands, which is crude at 10²¹ per cm³. Phonon drag and polarons are left out, and whether the crystal can be so doped or so heated isn't calculated.", "The remaining notes are on the crystal's structure and ground state.", "r²SCAN puts Cu's and Ag's filled d levels too high, so such a compound's gap is typically 0.6 to 1.1 eV too narrow, and can close."], "caution": "Some of these results are doubtful; see the notes after them.", "structure": {"cell": {"a": 5.343, "c": 10.63}, "sites": [["Cu", "2a", 0, 0, 0], ["Zn", "4d", 0, 0.5, 0.25], ["Al", "2b", 0, 0, 0.5], ["S", "8i", 0.2463, 0.2463, 0.3786]], "relaxed_in": "r²SCAN", "starting_structure": "a calculated one, made by putting other elements into a structure from the Materials Project or the Crystallography Open Database and relaxing it with the learned potential PET-OMat"}, "values": {"net_doping_per_cm3": [1e+18, 1e+19, 1e+20, 1e+21], "seebeck_coefficient_microvolt_per_K": {"300 K": [-301, -126, -34, null], "600 K": [-392, -203, -68, null], "900 K": [-450, -257, -109, null]}, "seebeck_coefficient_with_scattering_by_density_of_states_microvolt_per_K": {"300 K": [-251, -88, -14, null], "600 K": [-338, -153, -28, null], "900 K": [-389, -198, -44, null]}, "seebeck_coefficient_by_axis_microvolt_per_K": {"a": {"300 K": [-301, -126, -34, null], "600 K": [-392, -203, -69, null], "900 K": [-450, -258, -110, null]}, "c": {"300 K": [-300, -126, -33, null], "600 K": [-390, -202, -66, null], "900 K": [-448, -256, -108, null]}}, "conductivity_over_relaxation_time_1e18_per_ohm_m_s": {"300 K": [0.12, 1.2, 9.7, null], "600 K": [0.12, 1.1, 9.5, null], "900 K": [0.11, 1.1, 9.2, null]}, "conductivity_over_relaxation_time_by_axis_1e18_per_ohm_m_s": {"a": {"300 K": [0.12, 1.2, 9.9, null], "600 K": [0.12, 1.1, 9.7, null], "900 K": [0.11, 1.1, 9.3, null]}, "c": {"300 K": [0.12, 1.2, 9.5, null], "600 K": [0.11, 1.1, 9.3, null], "900 K": [0.11, 1.0, 8.9, null]}}, "fermi_level_above_the_conduction_band_bottom_eV": {"300 K": [-0.02, 0.07, 0.31, null], "600 K": [-0.1, 0.04, 0.3, null], "900 K": [-0.21, -0.02, 0.28, null]}, "conductivity_mass_in_electron_masses": {"300 K": [0.23, 0.24, 0.29, null], "600 K": [0.24, 0.25, 0.3, null], "900 K": [0.26, 0.27, 0.31, null]}, "seebeck_mass_in_electron_masses": {"300 K": [0.22, 0.22, 0.24, null], "600 K": [0.23, 0.23, 0.25, null], "900 K": [0.24, 0.24, 0.29, null]}, "highest_power_factor_over_relaxation_time_1e10_W_per_m_K2_s": {"300 K": 1.9, "600 K": 7.1, "900 K": 20}, "doping_at_that_power_factor_per_cm3": {"300 K": 9e+18, "600 K": 3e+20, "900 K": 3e+20}, "seebeck_coefficient_at_that_power_factor_microvolt_per_K": {"300 K": -134, "600 K": -59, "900 K": -95}, "with_a_coefficient_of_at_least_100_microvolt_per_K": {"highest_power_factor_over_relaxation_time_1e10_W_per_m_K2_s": {"600 K": 5.2, "900 K": 12}, "doping_at_that_power_factor_per_cm3": {"600 K": 3e+19, "900 K": 1e+20}, "seebeck_coefficient_at_that_power_factor_microvolt_per_K": {"600 K": -133, "900 K": -100}}, "gap_of_these_bands_eV": 2.19}, "ground_state": {"method": "r²SCAN", "program": "dft", "energy_above_hull_meV_per_atom": 1, "magnetic_order": "none"}, "notes_on_the_results": {"notes": ["The bands have a gap of 2.19 eV, against a gap of 2.19 eV without spin–orbit coupling.", "Within 0.3 eV of their bottom, the conduction bands have minima at Γ (one valley).", "A null Seebeck coefficient at one doping is where the Fermi level would lie over 0.5 eV beyond the gap, which wasn't calculated.", "The highest power factor is sought among the dopings of 10¹⁷ to 10²¹ per cm³ that give the coefficient the carriers' own sign, and leave the Fermi level within 0.5 eV of the gap. At 600 and 900 K it is still rising at one of those limits. At 600 and 900 K its coefficient is under 100 μV/K in size, so the carriers' own conduction of heat would leave a poor thermoelectric."], "on_the_method": {"known_error": "In our only tests with gaps over 1 eV in r²SCAN, on three oxides and TiCoSb, whose gaps reach 2.2 eV, it fell short of all 14 measured coefficients, typically by a third."}}, "run_times": {"this_property": ["r²SCAN+SOC single point with band energies, 3 runs (8 atoms, 75 k-points): from 12 s (bands at 28 k-points) to 18 s (bands at 73 k-points) on 16 vCPUs (AMD EPYC), summing to 44 s.", "BoltzTraP2, band interpolation and Boltzmann transport (8 atoms, 14 bands, 103 irreducible k-points): 7 s on 4 vCPUs (AMD EPYC).", "BoltzTraP2, band interpolation and search for valleys (8 atoms, 14 bands, 103 irreducible k-points): 3 s on 4 vCPUs (AMD EPYC).", "Together these used 12 vCPU-minutes."]}}